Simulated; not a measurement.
{"material": "amorphous SiO₂/largely crystalline HfO₂ with an oxide layer of 50% P and 50% Y", "family": "dipole layers between amorphous silica and largely crystalline hafnia", "design": {"dopant": "P", "codopant": "Y", "share": 50}, "added_cations_1e14_per_cm2": {"P": 3.63, "Y": 3.63}, "method": "Learned potentials made this structure. NEP89 quenched the two films, and PET-MAD relaxed them, and then, with every mass set to 25 u, melted the middle of the stack at 5000 K, held it at 3200 K for 4.5 ps, cooled it to 1400 K in 9 ps and then to 100 K, and relaxed it. r²SCAN at 500 eV (PAW, Γ point, dipole correction) then relaxed it for up to 12 steps, towards 0.12 eV/Å. Atoms tagged 0 stayed where the potentials put them, and those tagged 2 moved as one body. A threshold shift is the vacuum step of a blank, which is the same stack with a layer of HfO₂, less this stack's. In trials with P alone, no chain of bonds joined the silica to the hafnia in 3 of 16 cells. The shift of such a cell is that of two separate faces with the oxide between them, and not of a bonded gate stack.", "check_against_measurements": "This method missed its check: for six elements, differences between mean shifts were 0.32 V off, where 0.25 was allowed and predicting no change gives 0.44. That supports a large change's direction, and not its size. The other quantities are unchecked. No measured shift was compared for P. Measured with Y alone, in other stacks: −0.14 V for 0.1 nm of its oxide, and −0.22 V for 0.7 nm (Zheng et al., IEEE Transactions on Electron Devices, 2022).", "limits": "There is no silicon channel, gate metal or fixed charge, and the layer was put at the interface by hand. The potentials have no explicit long-range electrostatics. PET-MAD's energies favour large dipoles more than r²SCAN's do, so it probably exaggerates differences between layers. The slab's free faces can set its gap.", "note": "This is one small glass. Its step scatters by about 0.8 V from glass to glass, so only the mean of many is a prediction. A state's shares are as the DFT code divides it among the atoms, and another division would give other shares.", "caution": "Some of these results are doubtful; see the notes after them.", "zero_of_the_shifts": "The blank only adds HfO₂ to HfO₂, which should shift nothing, yet its vacuum step lies 0.26 ± 0.05 V from that of the stack with no layer, for an unknown cause. So the zero of these shifts is unsure by about that much, and those from the blank were mostly more negative than the measured ones.", "threshold_shift_of_all_cells_V": {"mean": -0.352, "standard_error": 0.103, "cells": 126, "mean_from_the_stack_with_no_layer": -0.091}, "r2SCAN": {"vacuum_step_hafnia_less_silica_eV": 0.149, "slab_gap_eV": 3.952, "highest_filled_state_shares": {"Si": 0.0, "O": 0.95, "Hf": 0.05, "Y": 0.0, "P": 0.0}, "lowest_empty_state_shares": {"Si": 0.3, "O": 0.68, "Hf": 0.0, "Y": 0.01, "P": 0.0}, "threshold_shift_V": -1.981, "largest_force_left_eV_per_angstrom": 0.089, "dopants": {"P": {"effective_coordination_number": 3.94, "oxygen_bond_angstrom": 1.532, "share_of_its_oxygens_on_Si": 0.31, "share_of_its_oxygens_on_Hf": 0.5}, "Y": {"effective_coordination_number": 5.24, "oxygen_bond_angstrom": 2.256, "share_of_its_oxygens_on_Si": 0.35, "share_of_its_oxygens_on_Hf": 0.5}}, "Si_O_Si_bridges": 42, "oxygens_on_one_Si": 12, "O_O_bonds": 0}, "structure_from_the_learned_potentials": {"cell_angstrom": [10.5, 10.5, 30.0], "elements": "Si O O O O Si O Si O O O O O O O O Si O O O O Si Si O Si Si Si Si O O O O O O O O O Si O O O Si Si O O O Si O Si Si Si Si O O Si O O O O O O O Si Si O O Si Si O Si O O Hf O O O Hf O O Hf O Hf Hf Hf O O O Hf Hf Hf O O O O O O O O O O O Hf O Hf Hf O O O Hf Hf O Hf O Hf O O O O O Hf Hf O O O O O Hf O O O O Hf Hf O Hf O O O O O O O Hf Hf O Y O O O O P O O Y O Y Y P P O O O O O O O O P", "tags": "111110011001101000000000011101110111111111001001100110110110101100000001212111111121211212121212122122221121111111212222212221112212211122221222111111111111111111111111", "positions_angstrom": [[9.627, 9.193, 11.525], [8.252, 8.637, 12.264], [2.671, 7.541, 13.146], [4.464, 4.954, 10.784], [4.226, 0.305, 10.45], [8.188, 0.898, 6.883], [1.486, 5.811, 5.234], [2.937, 1.288, 10.719], [6.52, 6.562, 11.7], [5.612, 6.841, 7.23], [10.018, 4.666, 8.493], [6.928, 4.066, 11.674], [4.322, 8.468, 16.15], [2.063, 1.444, 7.854], [5.117, 0.602, 13.407], [3.98, 1.221, 5.905], [5.26, 0.381, 6.476], [0.76, 6.857, 7.549], [5.217, 0.581, 8.076], [10.128, 4.132, 5.987], [8.543, 2.496, 7.209], [6.962, 6.324, 8.029], [1.515, 7.2, 6.143], [6.756, 0.891, 6.071], [4.861, 9.972, 9.184], [2.925, 4.378, 10.628], [9.224, 1.438, 10.844], [1.187, 8.061, 13.342], [9.312, 0.175, 5.908], [7.706, 3.802, 16.467], [9.354, 2.865, 11.655], [2.359, 4.21, 12.163], [3.102, 7.544, 6.357], [5.902, 8.581, 13.198], [3.392, 0.649, 15.161], [9.778, 0.267, 11.916], [6.285, 9.367, 9.816], [8.241, 3.637, 12.548], [1.797, 0.3, 10.1], [10.158, 1.431, 9.48], [6.563, 5.472, 9.356], [7.33, 2.578, 15.523], [1.259, 4.335, 5.947], [4.125, 8.691, 8.491], [1.867, 5.326, 9.78], [7.865, 5.227, 7.163], [2.407, 1.551, 6.223], [0.46, 8.427, 11.909], [7.072, 7.6, 12.786], [0.943, 5.465, 8.37], [9.067, 4.085, 7.242], [7.777, 9.161, 9.149], [1.388, 9.334, 14.33], [0.387, 9.993, 7.773], [4.577, 1.585, 14.58], [7.664, 1.104, 10.844], [1.448, 0.438, 5.528], [5.786, 2.094, 15.533], [8.175, 1.381, 16.231], [7.754, 7.709, 8.462], [2.553, 1.568, 12.29], [8.077, 10.421, 8.228], [6.075, 5.231, 10.876], [2.646, 2.972, 13.154], [0.643, 8.482, 5.59], [5.111, 9.277, 6.151], [0.287, 9.986, 6.15], [4.492, 8.036, 7.035], [2.027, 2.975, 5.49], [0.948, 0.635, 8.774], [1.867, 4.512, 7.45], [4.078, 2.988, 13.88], [8.453, 9.722, 23.228], [8.654, 4.13, 18.959], [4.572, 9.715, 24.714], [6.151, 1.062, 19.06], [10.017, 0.904, 20.605], [3.407, 9.668, 21.066], [8.647, 9.813, 21.137], [1.493, 5.897, 18.592], [5.961, 9.804, 20.873], [4.794, 8.123, 20.613], [0.618, 0.961, 24.325], [2.099, 9.795, 19.426], [7.338, 0.973, 22.945], [8.737, 6.137, 21.016], [10.026, 6.095, 17.966], [5.87, 0.968, 24.338], [9.633, 4.313, 17.139], [3.21, 6.206, 23.234], [0.877, 0.863, 18.912], [1.763, 9.708, 24.752], [6.164, 4.627, 19.384], [4.572, 6.21, 24.716], [8.612, 1.043, 19.198], [1.765, 6.206, 24.752], [3.917, 8.589, 18.729], [7.018, 6.222, 24.766], [1.768, 2.707, 24.752], [0.769, 5.897, 20.56], [4.622, 4.466, 22.75], [0.62, 7.959, 24.329], [4.618, 0.963, 22.753], [0.62, 4.459, 24.328], [2.118, 2.587, 19.313], [1.338, 7.878, 19.3], [4.575, 2.718, 24.707], [3.386, 0.961, 19.156], [7.246, 2.7, 19.569], [10.235, 7.862, 20.617], [0.602, 3.921, 18.694], [4.807, 0.982, 20.607], [5.862, 2.708, 21.0], [10.025, 4.306, 20.593], [9.865, 0.973, 22.741], [3.369, 2.702, 21.037], [9.87, 7.967, 22.745], [4.623, 7.958, 22.756], [9.823, 9.722, 24.699], [5.869, 4.468, 24.34], [8.456, 6.222, 23.234], [6.346, 7.802, 19.437], [7.34, 7.97, 22.948], [7.018, 2.72, 24.76], [7.015, 9.72, 24.757], [8.924, 8.242, 19.199], [4.566, 4.414, 20.552], [0.679, 9.717, 20.886], [2.092, 0.958, 22.937], [9.824, 6.216, 24.707], [8.62, 2.732, 21.125], [8.454, 2.723, 23.229], [3.208, 9.709, 23.235], [3.948, 6.296, 21.024], [7.46, 9.761, 19.395], [3.062, 4.462, 19.137], [9.867, 4.47, 22.744], [2.096, 7.957, 22.944], [7.34, 4.475, 22.95], [2.092, 4.458, 22.939], [0.712, 2.632, 20.841], [9.826, 2.718, 24.701], [5.871, 7.966, 24.343], [3.208, 2.71, 23.23], [2.395, 2.48, 16.854], [1.255, 0.305, 15.984], [7.9, 6.845, 13.997], [7.492, 9.673, 17.251], [9.331, 5.477, 15.447], [2.234, 9.355, 17.263], [3.371, 8.264, 17.297], [7.76, 2.752, 13.871], [1.599, 3.0, 14.426], [7.048, 0.121, 12.742], [1.305, 4.751, 16.321], [7.798, 6.298, 19.046], [3.898, 9.138, 14.089], [1.439, 3.281, 15.987], [8.286, 10.308, 16.12], [2.802, 6.859, 17.299], [7.738, 10.024, 14.724], [9.771, 10.005, 16.214], [3.058, 2.808, 10.096], [10.484, 6.949, 13.848], [9.126, 4.974, 13.0], [0.039, 2.624, 16.201], [9.162, 9.054, 10.004], [9.255, 6.072, 14.104]]}, "structure_after_r2SCAN": {"cell_angstrom": [10.5, 10.5, 30.0], "elements": "Si O O O O Si O Si O O O O O O O O Si O O O O Si Si O Si Si Si Si O O O O O O O O O Si O O O Si Si O O O Si O Si Si Si Si O O Si O O O O O O O Si Si O O Si Si O Si O O Hf O O O Hf O O Hf O Hf Hf Hf O O O Hf Hf Hf O O O O O O O O O O O Hf O Hf Hf O O O Hf Hf O Hf O Hf O O O O O Hf Hf O O O O O Hf O O O O Hf Hf O Hf O O O O O O O Hf Hf O Y O O O O P O O Y O Y Y P P O O O O O O O O P", "tags": "111110011001101000000000011101110111111111001001100110110110101100000001212111111121211212121212122122221121111111212222212221112212211122221222111111111111111111111111", "positions_angstrom": [[9.538, 9.159, 11.523], [8.104, 8.624, 12.154], [2.515, 7.445, 13.149], [4.42, 4.948, 10.695], [4.24, 0.322, 10.441], [8.188, 0.898, 6.883], [1.486, 5.811, 5.234], [2.922, 1.284, 10.68], [6.44, 6.502, 11.68], [5.612, 6.841, 7.23], [10.018, 4.666, 8.493], [6.835, 3.98, 11.557], [4.186, 8.336, 15.985], [2.063, 1.444, 7.854], [4.921, 0.6, 13.286], [3.98, 1.221, 5.905], [5.26, 0.381, 6.476], [0.76, 6.857, 7.549], [5.217, 0.581, 8.076], [10.128, 4.132, 5.987], [8.543, 2.496, 7.209], [6.962, 6.324, 8.029], [1.515, 7.2, 6.143], [6.756, 0.891, 6.071], [4.861, 9.972, 9.184], [2.896, 4.368, 10.573], [9.215, 1.411, 10.851], [1.038, 7.984, 13.344], [9.312, 0.175, 5.908], [7.435, 3.714, 16.44], [9.294, 2.834, 11.668], [2.302, 4.217, 12.079], [3.102, 7.544, 6.357], [5.722, 8.562, 13.06], [3.214, 0.59, 15.071], [9.757, 0.227, 11.897], [6.281, 9.362, 9.816], [8.133, 3.624, 12.484], [1.829, 0.243, 10.053], [10.186, 1.441, 9.498], [6.55, 5.463, 9.327], [7.139, 2.525, 15.429], [1.259, 4.335, 5.947], [4.125, 8.691, 8.491], [1.85, 5.35, 9.754], [7.865, 5.227, 7.163], [2.407, 1.551, 6.223], [0.313, 8.306, 11.899], [6.934, 7.603, 12.73], [0.943, 5.465, 8.37], [9.067, 4.085, 7.242], [7.779, 9.162, 9.149], [1.234, 9.308, 14.245], [0.387, 9.993, 7.773], [4.389, 1.533, 14.503], [7.66, 1.071, 10.758], [1.448, 0.438, 5.528], [5.615, 2.006, 15.44], [8.013, 1.324, 16.086], [7.754, 7.709, 8.462], [2.446, 1.574, 12.208], [8.077, 10.421, 8.228], [6.022, 5.197, 10.827], [2.519, 2.973, 13.072], [0.643, 8.482, 5.59], [5.111, 9.277, 6.151], [0.287, 9.986, 6.15], [4.492, 8.036, 7.035], [2.027, 2.975, 5.49], [0.948, 0.635, 8.774], [1.867, 4.512, 7.45], [3.916, 2.969, 13.85], [8.224, 9.589, 22.984], [8.437, 4.029, 18.805], [4.343, 9.582, 24.47], [5.915, 0.942, 18.82], [9.78, 0.774, 20.353], [3.186, 9.529, 20.826], [8.421, 9.677, 20.881], [1.287, 5.776, 18.363], [5.741, 9.684, 20.637], [4.588, 7.992, 20.401], [0.389, 0.827, 24.081], [1.879, 9.646, 19.198], [7.109, 0.84, 22.701], [8.527, 6.029, 20.773], [9.806, 5.976, 17.753], [5.641, 0.835, 24.095], [9.41, 4.179, 17.012], [2.981, 6.073, 22.99], [0.66, 0.711, 18.582], [1.534, 9.575, 24.509], [5.93, 4.507, 19.159], [4.343, 6.076, 24.472], [8.386, 0.913, 18.945], [1.536, 6.072, 24.509], [3.716, 8.46, 18.535], [6.789, 6.088, 24.523], [1.538, 2.573, 24.508], [0.556, 5.764, 20.326], [4.393, 4.332, 22.507], [0.392, 7.825, 24.086], [4.39, 0.83, 22.509], [0.39, 4.325, 24.084], [1.898, 2.456, 19.078], [1.107, 7.74, 19.056], [4.346, 2.584, 24.464], [3.15, 0.824, 18.92], [7.006, 2.584, 19.335], [9.992, 7.727, 20.368], [0.376, 3.792, 18.491], [4.579, 0.852, 20.366], [5.634, 2.577, 20.762], [9.809, 4.18, 20.394], [9.636, 0.839, 22.497], [3.145, 2.571, 20.791], [9.641, 7.834, 22.502], [4.394, 7.824, 22.512], [9.594, 9.588, 24.455], [5.64, 4.335, 24.097], [8.227, 6.088, 22.99], [6.124, 7.674, 19.21], [7.112, 7.836, 22.704], [6.789, 2.586, 24.517], [6.786, 9.586, 24.514], [8.694, 8.117, 18.943], [4.335, 4.288, 20.317], [0.45, 9.596, 20.625], [1.863, 0.825, 22.693], [9.595, 6.083, 24.463], [8.395, 2.583, 20.884], [8.225, 2.589, 22.986], [2.979, 9.576, 22.992], [3.719, 6.166, 20.775], [7.227, 9.634, 19.16], [2.834, 4.322, 18.903], [9.638, 4.337, 22.501], [1.867, 7.823, 22.7], [7.111, 4.342, 22.706], [1.863, 4.324, 22.695], [0.491, 2.471, 20.592], [9.597, 2.585, 24.457], [5.642, 7.832, 24.099], [2.979, 2.576, 22.986], [2.182, 2.428, 16.662], [1.044, 0.263, 15.965], [7.759, 6.891, 13.967], [7.25, 9.588, 16.992], [9.061, 5.279, 15.28], [2.054, 9.179, 17.038], [3.203, 8.114, 17.104], [7.605, 2.794, 13.808], [1.398, 3.011, 14.25], [6.809, 0.089, 12.561], [1.097, 4.699, 16.16], [7.554, 6.176, 18.796], [3.708, 9.1, 14.001], [1.226, 3.239, 15.808], [8.097, 10.254, 15.925], [2.664, 6.701, 17.1], [7.581, 10.043, 14.498], [9.568, 9.915, 16.039], [3.036, 2.797, 10.036], [10.328, 6.896, 13.887], [8.936, 5.046, 12.823], [-0.162, 2.556, 15.988], [9.168, 9.053, 9.972], [9.071, 6.041, 14.026]]}, "notes_on_the_results": {"known_limit": "The melt's height was fixed by an assumed volume for each oxide, mostly near its crystal's, so the added thickness largely repeats that input, and says little about which volumes suit a glass. Also, the blank's own HfO₂ opens about two Si–O–Si bridges a cell, and leaves about four more oxygens on one Si, so a gain in bridges against the blank needn't mean that a layer makes any. "}, "run_times": ["melt and quench of 2 cells with the learned potential PET-MAD, 64 runs (168 atoms): 2,067 to 4,628 s each on 4 vCPUs (AMD EPYC, Intel Xeon).", "r²SCAN relaxation, 128 runs (168 atoms): 126 to 1,154 s each on 16 vCPUs (AMD EPYC, Intel Xeon).", "HSE06 single point, 4 runs (168 atoms): 426 to 1,003 s each on 16 vCPUs (AMD EPYC, Intel Xeon)."]}